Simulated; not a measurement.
{"formula": "Cs3Ag2Br2Cl3", "space_group": "I4/mmm", "property": "relaxed structure and formation energy", "method": {"name": "r²SCAN+rVV10", "program": "dft"}, "notes": ["A learned potential took the relaxation's first steps, and DFT finished it. No distortion of lower symmetry was looked for, except any that an order of spins or orbitals brings, so the crystal may be unstable against one.", "The hull is built from a list of measured and predicted phases of these elements, in the same method. Most of those were relaxed by a learned potential and then loosely by DFT, which in a few left the potential's cell as it was.", "In our tests the cohesive energies of 22 transition metals missed by 0.4 eV per atom on average, and a compound carries its elements' errors in proportion.", "A label such as Cs1 counts that element's sites, in the structure's order.", "The formation energy is relative to bcc Cs, fcc Ag, solid Br₂ and Cl₂ molecules.", "Our list of phases has no other structure of this formula, so none was compared.", "r²SCAN+rVV10 puts Cu's and Ag's filled d levels too high, so such a compound's gap is typically 1 to 2 eV too narrow, and can close."], "structure": {"cell": {"a": 5.143, "c": 27.223}, "sites": [["Cs", "2a", 0, 0, 0], ["Cs", "4e", 0, 0, 0.3642], ["Ag", "4e", 0, 0, 0.2124], ["Br", "4d", 0, 0.5, 0.25], ["Cl", "2b", 0, 0, 0.5], ["Cl", "4e", 0, 0, 0.1206]], "relaxed_in": "r²SCAN+rVV10", "before_relaxation": {"source": "a calculated one from the Alexandria database", "space_group": "I4/mmm", "cell": {"a": 5.254, "c": 27.79}, "sites": [["Cs", "2a", 0, 0, 0], ["Cs", "4e", 0, 0, 0.3673], ["Ag", "4e", 0, 0, 0.2127], ["Br", "4d", 0, 0.5, 0.25], ["Cl", "2b", 0, 0, 0.5], ["Cl", "4e", 0, 0, 0.1207]]}}, "values": {"formation_energy_eV_per_atom": -1.54, "energy_above_hull_meV_per_atom": 39, "cohesive_energy_eV_per_atom": 3.1, "band_gap_eV": 2.39, "gap_is_direct": false, "least_direct_gap_eV": 3.11, "density_g_per_cm3": 4.06, "volume_Å3_per_atom": 36.0, "magnetic_order": "none", "dimensions_of_bonding": 3, "is_polar": false, "nearest_neighbours_Å": {"Ag–Cl": 2.5, "Ag–Br": 2.77, "Cs–Cl": 3.28}, "neighbours": {"Cs1": "6 Cl (2 at 3.28 and 4 at 3.64 Å) [CsCl₆ octahedron, uneven bonds]", "Cs2": "5 Cl (4 at 3.66 and 1 at 3.70 Å) and 4 Br at 4.03 Å", "Ag": "1 Cl at 2.50 Å and 4 Br at 2.77 Å [AgClBr₄ square pyramid]", "Br": "4 Ag at 2.77 Å and 4 Cs at 4.03 Å", "Cl1": "6 Cs (4 at 3.64 and 2 at 3.70 Å)", "Cl2": "1 Ag at 2.50 Å and 5 Cs (1 at 3.28 and 4 at 3.66 Å)"}, "lowest_mixture_of_other_formulas": [{"formula": "CsCl", "space_group": "Pm-3m", "share_of_atoms": 0.6, "formation_energy_eV_per_atom": -2.341, "structure_is_from": "the Materials Project"}, {"formula": "AgBr", "space_group": "Fm-3m", "share_of_atoms": 0.4, "formation_energy_eV_per_atom": -0.436, "structure_is_from": "the Materials Project"}], "energy_above_that_mixture_meV_per_atom": 39}, "notes_on_the_results": {"notes": ["Through its 4 Br and 1 Cl, Ag shares edges with 4 Ag, and corners with 4 Ag (Ag–Br–Ag 137°). That count leaves out Cs.", "No moments survive from a start with parallel spins.", "The band gap is indirect, from the zone-boundary point k = (0.5, 0.5, 0) to Γ. The least direct gap lies at Γ. Here k is in the reciprocal axes of the conventional cell."], "on_the_method": {"known_error": "On compounds with a large volume per atom in our tests, it missed measured formation enthalpies by 0.06 eV per atom and volumes by 1.7% on average. Its competing phases and elements may have used any of our builds. Put on one zero, their energies agreed within 0.13 meV per atom in nine of ten, but about one magnetic run in fifty ended in another state."}}, "run_times": {"relaxation_and_ground_state": ["The learned potential PET-MAD, first guess at the structure, which DFT may not use (10 atoms): 9 s on 4 vCPUs (AMD EPYC).", "r²SCAN+rVV10 single point (10 atoms, 25 k-points, spin-polarised): 23 s on 4 vCPUs (Intel Xeon).", "r²SCAN+rVV10 relaxation (10 atoms, 25 k-points, 6 steps): 27 s on 4 vCPUs (Intel Xeon).", "r²SCAN+rVV10 relaxation (10 atoms, 100 k-points, 2 steps): 4 s on 16 vCPUs (AMD EPYC).", "r²SCAN+rVV10 single point with band energies, 6 runs (10 atoms, 25 k-points): from 13 s to 26 s (both of those: bands at 16 k-points) on 4 vCPUs (Intel Xeon), summing to 1.9 min.", "Together these used 12 vCPU-minutes."]}}